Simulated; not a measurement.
{"property": "capture of carriers at a defect's level", "host": "crystalline InGaZnO₄, with Ga and Zn ordered in rows", "formula": "InGaZnO4", "space_group": "P2/m", "defect": "Sn on a site of In next to a vacancy of In", "symbol": "Sn_In–v_In", "level": "(0/-1)", "lies_on": "site 1 of In's 2 kinds (6 O at a mean 2.19 Å in the crystal) and site 2 of In's 2 kinds (6 O at a mean 2.19 Å in the crystal)", "method": "Every value is calculated by DFT, and not measured, in our plane-wave PAW DFT code. Each is under its method's name: the screened hybrid HSE06; DD-r²SCAN, which is r²SCAN with a share of 1/ε∞ = 0.247 of unscreened exact exchange; the middle-range hybrid HISS; or plain r²SCAN, whose gap is too narrow. The cell has 168 sites, on r²SCAN's lattice, with one mean-value k-point and smooth cutoffs centred on 510 eV (HSE06 and HISS) and 540 eV (DD-r²SCAN and r²SCAN). Each charge's start came from a search of many sites, shapes and spins in r²SCAN and HSE06, on an earlier build. HSE06 relaxed those starts. To find two states that a downhill path joins, one charge's structure is then given the other charge and relaxed. Each method relaxed both states at those spins, and followed each along the line through the minima, with closed shells kept unpolarised. Lower electronic states were searched for at both minima's structures, and not at the other points. The points take a looser SCF tolerance than the default, which moved a test's energy by under 0.2 meV. Where the carrier leaves its orbital on the defect, the difference of the two curves is extended as a straight line. Levels have Kumagai and Oba's correction (Phys. Rev. B 89, 195205), and count from that method's own band edges. The ions beyond the cell are added, as a second vibration that a point charge displaces, to the relaxation energies, Huang–Rhys factors, light, barriers and cross-sections. Cross-sections follow Alkauskas, Yan and Van de Walle (Phys. Rev. B 90, 075202), on each method's anharmonic curves. All take HSE06's electron–phonon coupling with the bands within 26 meV of the edge, uncorrected for the cell's charge, and a point charge's Sommerfeld factor at HSE06's harmonic mean mass. That analysis is by our own code. There is no spin–orbit coupling, dispersion term, vibrational entropy or narrowing of the gap by vibrations.", "lab_check": {"result": "This kind missed most of the marks that were set before it was compared with measurements. Only its levels passed. The figures are HSE06's, mostly for Si, Ge and GaN, and no gate oxide or silicon nitride was checked.", "levels": "Passed in HSE06 and DD-r²SCAN, and missed in the other two. 55 of 57 were found, and missed by 0.13 eV on average (10% of the gap), and by up to 0.67. DD-r²SCAN's missed by 0.13, HISS's by 0.18 and r²SCAN's by 0.28. Differences within a host missed by 0.14 eV, which is 90% of their mean size, though those over 0.2 eV had the right sign in 93% of pairs. The only three in oxides (Ga₂O₃ and ZnO) were all about 0.4 eV too shallow (34 to 71% of their depth). HSE06's gaps of GaN and AlN are 8% too narrow, and the other hybrids' 5 to 16% too wide. Oxides' gaps may be further off.", "relaxation_energies": "Missed. 20 were too large by 0.17 eV on average (53% of the measured mean), as an offset and not a factor, and the other hybrids' were larger still. In GaN about 0.07 eV of that comes from how the measured ones are defined. Changes within a host were good to 28%, and those over 0.1 eV had the right sign in 96% of pairs. Ten phonon energies were 37% too low, largely as they leave out the ions beyond the cell.", "light": "Missed. All 16 energies were too low, by 0.45 eV on average (17%; DD-r²SCAN's missed by 12% and HISS's by 11%) and by up to 1.3 in ZnO, though changes over 0.2 eV within a host all had the right sign. Ten widths in GaN were within 11% on average, but their order was unreliable.", "cross_sections": "Missed badly. 30 of 44 got a value. The 16 that release under three times their relaxation energy were off by a median factor of 10, and by up to 10⁵. The other 14 were off by a median factor of about 6,000, and by up to 10¹⁰ or more, nearly all too low, as were all 7 at attractive centres.", "barriers": "Missed. The cross-sections' own had a value for only 11, which missed by 0.02 eV on average, or as much as their size. Of the 16 classical barriers on the curves, 8 were under 0.1 eV, and the rest were 0.12 to 2.3 eV. So a high barrier or a small cross-section here doesn't show that the real capture is slow."}, "known_error": "A random sample, of 69 levels of 25 defects, was repeated in HSE06 in a cell about twice as large, at one k-point. In gaps over 2 eV the levels moved by 0.3% of the gap on average, the relaxation energies by 1.5% of their mean and the barriers by 5% of theirs. In narrower gaps those were 1.3%, 7% and 27%, the last mostly in a few cases. Cross-sections typically moved under twofold, but at worst by over 10⁵ (in Ge). By the later, fuller set of those repeats, about one in nine distances between the minima, and one in seven Huang–Rhys factors, moved by 10% or more. Searching 26 crossings in all coordinates changed their barriers by about 20% of their mean, and lowered 5 by over 0.1 eV. In a small cell, VASP's HSE06 repeated 172 sums of the two relaxation energies to 0.3% of their mean in the wider gaps, and to 0.5% in the narrower. In one more it ended in another electronic state, and was 55% higher. A barrier that rests on an extended curve is rough. Searching 61 defects again, with three times the random moves, found a lower state at 7 of their 183 stable charges (4%).", "definitions": "Q is the mass-weighted distance along the straight line from the higher charge's minimum (x = 0) to the lower's (x = 1). A charge's relaxation energy is its energy at the other's structure above its own minimum. Its phonon energy is from the cell's curvature along Q about that minimum, and its Huang–Rhys factor counts the phonons in its relaxation. A barrier on the curves is the least classical energy at which the two states meet, with the carrier at its band's edge. Tunnelling or a crossing off the line can make a real activation energy far lower, and a repulsive centre's field adds to it. Marcus's is (released − λ)²/4λ, for the mean relaxation energy λ, where the two are within twofold. A capture is inverted if it releases more than the final charge's relaxation energy. Light's energies are vertical ones, between the level and that band's edge. They're given where they lie in the gap and both charges keep the carrier on the defect, and don't show that it glows. A width is at half height, for a Gaussian. It takes one vibration along the line for all those in the cell, and so is narrower than they would give wherever soft and stiff ones both take part. A cross-section is for direct capture by many phonons alone, into one final structure, and is the coefficient over √(3kT/m), with the density-of-states mass. It leaves out capture through excited or hydrogen-like states, other vibrations, Auger capture and light, so a real one can be far larger. The carrier is taken to be in its band, though many oxides trap holes by themselves. A host's atom between the sites, with an empty site beside it, has sometimes just swung aside by about 1 Å, with its bonds whole. A small v is a vacancy.", "notes_with_values_in_HSE06_unless_they_name_another_method": ["Some of these results are doubtful; see the notes after them."], "band_gap_eV": {"HSE06": 3.02, "DD-r²SCAN": 4.08, "HISS": 4.04, "r²SCAN": 1.79}, "level_above_valence_band_eV": {"HSE06": 0.59, "DD-r²SCAN": 1.25, "HISS": 1.15}, "distance_between_the_minima_u½Å": {"HSE06": 2.96, "DD-r²SCAN": 3.16, "HISS": 3.27}, "longest_move_of_an_atom_Å": {"HSE06": 0.19, "DD-r²SCAN": 0.21, "HISS": 0.22}, "part_of_each_relaxation_energy_from_ions_beyond_the_cell_eV": 0.26, "states": [{"charge": 0, "net_spin_μB": 2, "structure_in_HSE06": "One Sn lies on a 6-fold site of In, with 6 O at 2.01 to 2.15 Å. A 6-fold site of In is empty, 3.35 Å from the Sn.", "relaxation_is_a_rough_one_from_an_extended_curve_in": "HSE06, DD-r²SCAN and HISS", "relaxation_energy_eV": {"HSE06": 1.01, "DD-r²SCAN": 1.2, "HISS": 1.33}, "phonon_energy_meV": {"HSE06": 27, "DD-r²SCAN": 28, "HISS": 28}, "Huang_Rhys_factor": {"HSE06": 32.0, "DD-r²SCAN": 38.0, "HISS": 42.0}}, {"charge": -1, "net_spin_μB": 1, "structure_in_HSE06": "One Sn lies on a 6-fold site of In, with 6 O at 1.98 to 2.19 Å. A 6-fold site of In is empty, 3.27 Å from the Sn.", "relaxation_energy_eV": {"HSE06": 1.26, "DD-r²SCAN": 1.38, "HISS": 1.46}, "phonon_energy_meV": {"HSE06": 33, "DD-r²SCAN": 33, "HISS": 33}, "Huang_Rhys_factor": {"HSE06": 34.0, "DD-r²SCAN": 38.0, "HISS": 40.0}}], "electron_capture": {"reaction": "Sn_In–v_In(0) + e⁻ → Sn_In–v_In(-1)", "centre": "neutral", "energy_released_eV": {"HSE06": 2.43, "DD-r²SCAN": 2.83, "HISS": 2.89}, "barrier_rests_on_an_extended_curve_in": "HSE06 and DD-r²SCAN", "Marcus's_barrier_eV": {"HSE06": 0.37, "DD-r²SCAN": 0.46, "HISS": 0.4}, "emitted_light_eV": {"HSE06": 1.17, "DD-r²SCAN": 1.45, "HISS": 1.43}, "its_width_at_0_K_eV": {"HSE06": 0.52, "DD-r²SCAN": 0.53, "HISS": 0.54}, "direct_multiphonon_cross_section_at_300_K_cm²": {"HSE06": 8.1e-19, "DD-r²SCAN": 3.4e-20, "HISS": 6.4e-20}, "its_range_among_the_hybrids_in_decades": 1.4, "in_HSE06": {"coupling_eV_per_u½Å": 0.025, "coupling_taken_at": "Sn_In–v_In(0)", "Sommerfeld_factor_at_300_K": 1.0, "coefficient_at_300_K_cm³_per_s": 1.9e-11, "cross_section_cm²": {"150 K": 8.6e-20, "450 K": 3.8e-18}, "its_activation_energy_near_300_K_eV": 0.1}}, "hole_capture": {"reaction": "Sn_In–v_In(-1) + h⁺ → Sn_In–v_In(0)", "centre": "attractive", "energy_released_eV": {"HSE06": 0.59, "DD-r²SCAN": 1.25, "HISS": 1.15}, "barrier_rests_on_an_extended_curve_in": "HSE06, DD-r²SCAN and HISS", "barrier_on_the_curves_eV": {"HSE06": 0.05, "DD-r²SCAN": 0.0, "HISS": 0.01}, "Marcus's_barrier_eV": {"HSE06": 0.07, "DD-r²SCAN": 0.0, "HISS": 0.01}, "absorbed_light_that_frees_the_carrier_eV": {"HSE06": 1.85, "DD-r²SCAN": 2.63, "HISS": 2.61}, "doubts_on_the_cross_section": "A value over 2.1e-14 cm² passes what s-wave scattering allows at 300 K, so it only shows that the capture is very fast.", "direct_multiphonon_cross_section_at_300_K_cm²": {"HSE06": 7.3e-14, "DD-r²SCAN": 5.5e-13, "HISS": 4e-13}, "its_range_among_the_hybrids_in_decades": 0.9, "in_HSE06": {"coupling_eV_per_u½Å": 0.029, "coupling_taken_at": "Sn_In–v_In(0)", "Sommerfeld_factor_at_300_K": 18.0, "coefficient_at_300_K_cm³_per_s": 6e-07, "cross_section_cm²": {"150 K": 9e-14, "450 K": 6.4e-14}, "its_activation_energy_near_300_K_eV": -0.01}}, "agreement_between_methods": {"the_level_lies": {"in the gap's lower half": "HSE06, DD-r²SCAN and HISS"}, "the_lower_barrier_on_the_curves_is": {"the hole's": "HSE06, DD-r²SCAN and HISS"}, "the_electron's_capture_is": {"inverted": "HSE06, DD-r²SCAN and HISS"}, "the_hole's_capture_is": {"not inverted": "HSE06 and HISS", "inverted": "DD-r²SCAN"}, "range_of_λ_among_the_hybrids_as_percent_of_its_mean": 20}, "atoms_in_HSE06": {"orbital_that_takes_the_carrier": "By Löwdin's projections at x = 0.5 and one k-point, which can make like atoms differ, it has 69% on O6 (mostly p), and 4% on the half of the atoms that is furthest from the defect.", "bonds_and_near_distances_that_change_most_Å_from_0_to_-1": ["Zn1–O13 2.202 → 2.415", "O6–In1 2.279 → 2.097", "O6–Sn1 2.146 → 1.983", "Zn1–O6 2.063 → 1.922", "O9–O1 3.586 → 3.679", "O6–O8 3.573 → 3.666", "O12–Ga2 2.204 → 2.122", "Ga1–O11 2.177 → 2.096", "O10–O6 3.705 → 3.783"], "shortest_distances_between_a_vacancy's_neighbours_Å": ["O–O 2.96 → 3.01 (2.86 in the perfect crystal)", "O–O 3.10 → 3.11 (2.86 in the perfect crystal)", "O–O 3.12 → 3.12 (2.86 in the perfect crystal)", "O–O 3.13 → 3.16 (2.86 in the perfect crystal)", "O–O 3.20 → 3.24 (2.95 in the perfect crystal)", "O–O 3.23 → 3.27 (2.95 in the perfect crystal)"], "columns": "atom | place at x = 0, in Å from the defect's middle | move to x = 1, in Å | moments at x = 0 and 1, in μB | Bader charges likewise", "nearest_atoms": ["Sn1 | -1.68 0.02 0.04 | 0.08 -0.05 -0.08 | 0.01 0.00 | 2.56 2.56", "O1 | -0.25 0.94 1.11 | -0.04 0.03 0.03 | 0.02 0.00 | -1.31 -1.32", "O2 | -3.30 0.88 0.96 | 0.04 -0.03 -0.04 | 0.00 0.00 | -1.31 -1.31", "O3 | -1.66 -1.83 0.95 | -0.05 -0.02 0.03 | 0.00 0.00 | -1.31 -1.32", "O4 | -1.64 1.78 -1.04 | 0.02 0.01 -0.02 | 0.00 0.00 | -1.31 -1.32", "O5 | -3.19 -0.92 -1.14 | -0.06 -0.01 -0.03 | 0.01 0.00 | -1.33 -1.34", "O6 | -0.19 -0.97 -1.15 | -0.06 -0.05 0.04 | 0.85 0.00 | -0.75 -1.29", "O7 | 3.48 1.02 1.10 | 0.00 -0.01 0.00 | 0.88 0.88 | -0.73 -0.74", "O8 | 1.70 2.07 -1.21 | 0.01 0.01 0.00 | 0.01 0.01 | -1.31 -1.31", "O9 | 1.64 -2.11 1.13 | 0.01 -0.04 0.03 | 0.01 0.00 | -1.30 -1.32", "O10 | 3.52 -1.05 -1.24 | 0.02 0.00 -0.01 | 0.01 0.01 | -1.31 -1.31", "In1 | 0.05 -2.90 0.03 | 0.00 0.09 -0.08 | 0.01 0.00 | 1.98 1.98", "O11 | -1.67 -0.06 -3.44 | -0.03 0.01 -0.05 | 0.02 0.00 | -1.33 -1.34", "Zn1 | 0.07 -0.95 -3.20 | -0.04 -0.01 0.19 | 0.02 0.00 | 1.37 1.36", "O12 | -0.04 -2.90 -3.41 | 0.00 -0.01 -0.05 | 0.02 0.00 | -1.33 -1.34", "Ga1 | -1.68 -0.05 -5.62 | 0.00 0.00 0.03 | 0.00 0.00 | 1.99 1.99", "O13 | -0.06 -1.02 -5.39 | -0.01 0.00 -0.02 | 0.00 0.00 | -1.34 -1.34", "Ga2 | -0.04 -2.91 -5.61 | 0.00 0.01 0.04 | 0.00 0.00 | 1.99 1.99"]}, "curves_in_HSE06": {"columns": "x | Q in u½Å | the cell's energy in eV above its own minimum, of Sn_In–v_In(0) | of Sn_In–v_In(-1). Brackets mark a point that the curve leaves out, as one charge's electrons are changing their state there or before it, and a dash one that wasn't obtained.", "points": ["-1.85 | -5.48 | 2.613 | –", "-1.36 | -4.02 | 1.402 | –", "-0.89 | -2.63 | 0.598 | –", "-0.44 | -1.29 | 0.145 | (1.606)", "0.00 | 0.00 | 0.000 | 0.999", "0.25 | 0.74 | 0.047 | 0.580", "0.50 | 1.48 | 0.179 | 0.267", "0.75 | 2.22 | (0.337) | 0.069", "1.00 | 2.96 | (0.428) | 0.000", "1.36 | 4.02 | (0.605) | 0.156", "1.70 | 5.03 | – | 0.620", "2.03 | 6.01 | – | 1.422", "2.36 | 6.99 | – | 2.625"]}, "host_crystal": {"primitive_cell_Å": ["6.6346 0.0248 0.0275", "-1.6479 2.8543 0.0000", "1.6985 0.9806 8.6074"], "supercell_matrix": [[-2, -3, 1], [0, 3, -1], [-1, -3, -1]], "nearest_image_Å": 13.2, "means_over_directions_in_r²SCAN": {"optical_permittivity": 4.05, "static_permittivity": 11.9, "mean_longitudinal_optical_phonon_meV": 70}, "masses_of_one_band_and_valley_in_HSE06": {"electron": {"density_of_states": 0.25, "harmonic_mean": 0.25}, "hole": {"density_of_states": 2.1, "harmonic_mean": 1.7}}}, "notes_on_the_results": {"notes_with_values_in_HSE06_unless_they_name_another_method": ["This Sn_In–v_In(0) lies 0.21 eV above the lowest that was found at that charge, which lies on site 2 of In's 2 kinds (6 O at a mean 2.19 Å in the crystal) and site 2 of In's 2 kinds (6 O at a mean 2.19 Å in the crystal). The level between the two charges' lowest states, which needs a change of site, is at 0.80 eV from the valence band's edge.", "Sn_In–v_In(0) is never the lowest charge (a negative U), by at least 0.22 eV: +1 and -1 are equal at 1.02 eV from the valence band's edge, though their lowest states and its own aren't all on one kind of site.", "In r²SCAN a carrier spread over the cell on relaxing, so there are no values."]}, "run_times": ["HSE06 relaxation and search for lower electronic states in our DFT code, 4 runs (167 atoms): 34 to 57 s each on one H100.", "HSE06 in our DFT code: both charges' relaxations, the points of both curves, and the searches for lower electronic states (167 atoms): 307 s on one H100.", "HSE06 relaxation of the perfect supercell, and band edges in the primitive cell, in our DFT code (168 atoms): 20 s on one H200.", "HSE06 electron–phonon couplings with the band edges in our DFT code (167 atoms): 125 s on one H100.", "DD-r²SCAN in our DFT code: both charges' relaxations, the points of both curves, and the searches for lower electronic states (167 atoms): 420 s on one H100.", "DD-r²SCAN relaxation of the perfect supercell, and band edges in the primitive cell, in our DFT code (168 atoms): 27 s on one H200.", "HISS in our DFT code: both charges' relaxations, the points of both curves, and the searches for lower electronic states (167 atoms): 366 s on one H100.", "HISS relaxation of the perfect supercell, and band edges in the primitive cell, in our DFT code (168 atoms): 41 s on one H200.", "r²SCAN in our DFT code: both charges' relaxations, the points of both curves, and the searches for lower electronic states (167 atoms): 1,749 s on 32 vCPUs (AMD EPYC 9755).", "r²SCAN relaxation of the perfect supercell, and band edges in the primitive cell, in our DFT code (168 atoms): 18 s on 32 vCPUs (AMD EPYC)."]}